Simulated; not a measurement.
{"material": "amorphous SiO₂/largely crystalline HfO₂ with an oxide layer of 75% Y and 25% Ga", "family": "dipole layers between amorphous silica and largely crystalline hafnia", "design": {"dopant": "Ga", "codopant": "Y", "share": 75}, "added_cations_1e14_per_cm2": {"Ga": 1.81, "Y": 5.44}, "method": "Learned potentials made this structure. NEP89 quenched the two films, and PET-MAD relaxed them, and then, with every mass set to 25 u, melted the middle of the stack at 5000 K, held it at 3200 K for 4.5 ps, cooled it to 1400 K in 9 ps and then to 100 K, and relaxed it. r²SCAN at 500 eV (PAW, Γ point, dipole correction) then relaxed it for up to 12 steps, towards 0.12 eV/Å. Atoms tagged 0 stayed where the potentials put them, and those tagged 2 moved as one body. The undoped stacks' and crystalline oxides' values were calculated beforehand in the DFT code, with the same PAW files. A threshold shift is the vacuum step of a blank, which is the same stack with a layer of HfO₂, less this stack's.", "check_against_measurements": "This method missed its check: for six elements, differences between mean shifts were 0.32 V off, where 0.25 was allowed and predicting no change gives 0.44. That supports a large change's direction, and not its size. The other quantities are unchecked. No measured shift was compared for Ga. Measured with Y alone, in other stacks: −0.14 V for 0.1 nm of its oxide, and −0.22 V for 0.7 nm (Zheng et al., IEEE Transactions on Electron Devices, 2022).", "limits": "There is no silicon channel, gate metal or fixed charge, and the layer was put at the interface by hand. The potentials have no explicit long-range electrostatics. PET-MAD's energies favour large dipoles more than r²SCAN's do, so it probably exaggerates differences between layers. The slab's free faces can set its gap. The melt's height is fixed by an assumed volume for each oxide, which the added thickness mostly repeats.", "note": "This is one small glass. Its step scatters from glass to glass by 0.6 to 1.2 V, depending on the layer, so only the mean of many is a prediction. A state's shares are as the DFT code divides it among the atoms, and another division would give other shares.", "zero_of_the_shifts": "The blank only adds HfO₂ to HfO₂, which should shift nothing, yet its vacuum step lies 0.26 ± 0.05 V from that of the stack with no layer, for an unknown cause. So the zero of these shifts is unsure by about that much, and those from the blank were mostly more negative than the measured ones. This layer's mean shift is negative from the blank and positive from the stack with no layer, so the calculation doesn't show which way it moves a threshold.", "threshold_shift_of_all_cells_V": {"mean": -0.229, "standard_error": 0.067, "cells": 128, "mean_from_the_stack_with_no_layer": 0.036}, "r2SCAN": {"vacuum_step_hafnia_less_silica_eV": -1.762, "slab_gap_eV": 3.961, "highest_filled_state_shares": {"Si": 0.02, "O": 0.95, "Hf": 0.01, "Ga": 0.01, "Y": 0.02}, "lowest_empty_state_shares": {"Si": 0.0, "O": 0.39, "Hf": 0.61, "Ga": 0.0, "Y": 0.0}, "threshold_shift_V": 0.235, "largest_force_left_eV_per_angstrom": 0.376, "dopants": {"Ga": {"effective_coordination_number": 3.99, "oxygen_bond_angstrom": 1.856, "share_of_its_oxygens_on_Si": 0.62, "share_of_its_oxygens_on_Hf": 0.38}, "Y": {"effective_coordination_number": 5.3, "oxygen_bond_angstrom": 2.254, "share_of_its_oxygens_on_Si": 0.25, "share_of_its_oxygens_on_Hf": 0.79}}, "Si_O_Si_bridges": 43, "oxygens_on_one_Si": 10, "O_O_bonds": 0}, "structure_from_the_learned_potentials": {"cell_angstrom": [10.5, 10.5, 29.0], "elements": "Si Si O O Si O Si O Si Si O O O O O O Si O O Si O O Si O O O O O Si O O O O Si O O Si Si O O Si O Si Si O O Si Si O O O O O O Si O O O O O O O Si O O Si O Si Si O O Si O O O Hf Hf O Hf Hf O Hf Hf O O O O O O Hf O O O O O O O O O Hf Hf O O O Hf Hf O O O Hf O O O O Hf O Hf O O Hf Hf O Hf Hf Hf Hf O O O O O Hf O Hf O O O O O Hf O O O Hf O Ga O Y Y Y O Y O O O Y O O O O O O Y Ga", "tags": "10101111000111100010000110110000000110011110001110101001110001100001000111221222111212212211122122212112111212222121112212112121112222112121112211111111111111111111", "positions_angstrom": [[9.997, 5.102, 10.902], [3.743, 7.962, 6.267], [2.387, 5.639, 15.069], [6.683, 7.696, 8.162], [3.688, 4.588, 14.852], [1.362, 7.918, 9.557], [4.72, 9.375, 13.435], [2.71, 5.618, 9.302], [7.82, 4.75, 7.32], [2.595, 2.684, 7.597], [5.491, 1.182, 6.434], [2.129, 0.105, 10.883], [6.054, 3.26, 12.483], [3.488, 10.412, 13.017], [6.662, 9.97, 10.403], [7.615, 5.301, 8.839], [2.109, 6.927, 8.577], [10.08, 1.79, 8.433], [6.045, 6.675, 10.582], [6.416, 6.373, 9.047], [4.412, 10.348, 8.396], [3.906, 3.559, 7.916], [4.159, 0.345, 6.859], [7.424, 8.196, 12.135], [4.854, 7.933, 12.664], [9.396, 4.462, 7.157], [3.355, 2.345, 12.275], [4.617, 0.822, 10.76], [6.806, 7.455, 6.55], [1.114, 6.364, 7.445], [6.284, 1.548, 8.93], [2.072, 2.208, 9.033], [2.573, 7.153, 5.415], [4.028, 4.717, 9.037], [5.128, 5.672, 8.384], [0.144, 3.99, 9.85], [10.243, 8.022, 9.647], [6.64, 1.864, 7.365], [7.368, 5.939, 6.295], [3.923, 4.626, 13.219], [0.554, 0.031, 11.332], [0.588, 5.354, 12.055], [7.192, 9.793, 11.966], [9.496, 8.738, 6.622], [3.752, 9.564, 5.967], [1.523, 3.654, 6.923], [3.331, 0.837, 11.654], [0.502, 2.435, 9.593], [4.391, 4.104, 10.528], [0.493, 5.216, 5.227], [6.579, 5.948, 13.144], [6.892, 3.44, 7.087], [0.645, 10.228, 12.937], [9.544, 8.254, 8.184], [1.056, 6.641, 5.853], [9.716, 6.606, 10.217], [10.153, 9.369, 10.586], [0.121, 1.548, 10.912], [3.296, 7.754, 7.832], [2.926, 1.389, 6.706], [8.011, 1.134, 6.967], [8.536, 10.423, 12.583], [4.515, 3.6, 12.095], [10.473, 7.84, 5.67], [5.292, 7.533, 5.935], [9.605, 1.288, 6.939], [10.063, 10.273, 6.557], [5.512, 0.305, 9.566], [0.107, 3.94, 6.219], [7.954, 8.522, 6.08], [10.096, 2.412, 5.831], [6.218, 7.107, 12.138], [8.2, 2.328, 19.897], [0.31, 9.373, 20.056], [1.672, 4.111, 21.956], [8.392, 0.61, 23.338], [8.716, 4.428, 16.326], [4.39, 7.616, 21.762], [3.145, 0.612, 23.347], [5.806, 2.362, 22.237], [5.487, 9.278, 20.106], [1.443, 9.454, 18.137], [1.394, 2.306, 17.747], [9.643, 4.114, 21.751], [9.683, 7.543, 14.168], [9.642, 0.613, 21.755], [4.441, 2.366, 23.714], [2.388, 0.314, 16.993], [4.391, 0.616, 21.759], [0.559, 5.862, 22.237], [7.767, 2.678, 16.282], [4.316, 9.19, 14.97], [0.31, 2.389, 20.061], [9.64, 7.614, 21.752], [1.671, 7.614, 21.957], [7.618, 6.119, 16.358], [9.689, 2.365, 23.712], [7.249, 9.363, 23.761], [7.248, 5.858, 23.766], [8.995, 7.769, 16.127], [5.806, 9.362, 22.239], [0.799, 2.035, 15.784], [5.375, 2.279, 20.131], [1.998, 2.363, 23.773], [9.321, 7.819, 19.692], [9.356, 0.664, 19.675], [2.699, 6.219, 19.493], [2.0, 9.363, 23.772], [0.126, 0.625, 18.074], [3.144, 7.612, 23.349], [6.921, 0.612, 21.946], [4.391, 4.12, 21.762], [1.671, 0.612, 21.959], [5.445, 0.437, 18.074], [0.558, 2.362, 22.241], [2.904, 1.99, 19.112], [6.337, 5.87, 17.99], [5.439, 5.984, 20.026], [9.69, 9.359, 23.712], [8.395, 7.609, 23.338], [9.415, 3.88, 19.628], [7.248, 2.36, 23.76], [6.806, 9.388, 18.352], [4.128, 7.599, 19.69], [0.557, 9.362, 22.24], [1.214, 5.989, 17.978], [6.921, 4.112, 21.947], [5.299, 4.163, 18.037], [7.89, 4.543, 18.432], [10.084, 3.427, 17.735], [6.918, 7.61, 21.954], [3.144, 4.112, 23.348], [9.69, 5.86, 23.709], [8.394, 4.11, 23.336], [10.397, 5.876, 19.666], [8.056, 0.535, 18.021], [4.441, 5.863, 23.723], [2.107, 4.24, 17.914], [1.998, 5.863, 23.768], [4.241, 0.596, 19.637], [7.614, 7.311, 18.863], [7.382, 8.796, 16.566], [4.443, 9.365, 23.718], [5.804, 5.86, 22.245], [3.45, 3.038, 15.312], [7.504, 4.396, 12.861], [10.173, 8.142, 17.852], [2.617, 1.116, 14.943], [3.87, 7.328, 15.922], [6.651, 2.408, 18.227], [8.615, 4.511, 11.451], [3.811, 4.093, 19.546], [5.072, 7.578, 17.861], [10.291, 5.88, 16.426], [8.206, 9.494, 19.944], [0.338, 5.652, 14.064], [9.668, 9.682, 15.428], [8.877, 4.418, 14.316], [6.028, 10.228, 13.035], [2.972, 9.373, 19.433], [4.822, 5.434, 15.687], [2.145, 7.689, 17.282], [9.29, 1.1, 16.233], [9.666, 9.348, 13.594]]}, "structure_after_r2SCAN": {"cell_angstrom": [10.5, 10.5, 29.0], "elements": "Si Si O O Si O Si O Si Si O O O O O O Si O O Si O O Si O O O O O Si O O O O Si O O Si Si O O Si O Si Si O O Si Si O O O O O O Si O O O O O O O Si O O Si O Si Si O O Si O O O Hf Hf O Hf Hf O Hf Hf O O O O O O Hf O O O O O O O O O Hf Hf O O O Hf Hf O O O Hf O O O O Hf O Hf O O Hf Hf O Hf Hf Hf Hf O O O O O Hf O Hf O O O O O Hf O O O Hf O Ga O Y Y Y O Y O O O Y O O O O O O Y Ga", "tags": "10101111000111100010000110110000000110011110001110101001110001100001000111221222111212212211122122212112111212222121112212112121112222112121112211111111111111111111", "positions_angstrom": [[9.903, 5.087, 10.806], [3.743, 7.962, 6.267], [1.744, 5.463, 14.679], [6.683, 7.696, 8.162], [3.056, 4.45, 14.638], [1.324, 7.893, 9.572], [4.44, 9.352, 13.418], [2.708, 5.62, 9.295], [7.82, 4.75, 7.32], [2.595, 2.684, 7.597], [5.491, 1.182, 6.434], [2.017, -0.032, 10.794], [5.767, 3.075, 12.387], [3.281, 10.442, 12.949], [6.603, 10.038, 10.541], [7.615, 5.301, 8.839], [2.109, 6.927, 8.577], [10.08, 1.79, 8.433], [5.98, 6.762, 10.526], [6.416, 6.373, 9.047], [4.412, 10.348, 8.396], [3.906, 3.559, 7.916], [4.159, 0.345, 6.859], [7.202, 8.194, 12.265], [4.628, 7.979, 12.524], [9.396, 4.462, 7.157], [3.047, 2.329, 12.036], [4.516, 0.81, 10.736], [6.806, 7.455, 6.55], [1.114, 6.364, 7.445], [6.284, 1.548, 8.93], [2.072, 2.208, 9.033], [2.573, 7.153, 5.415], [4.028, 4.717, 9.037], [5.128, 5.672, 8.384], [0.061, 3.961, 9.788], [10.205, 7.992, 9.634], [6.64, 1.864, 7.365], [7.368, 5.939, 6.295], [3.652, 4.528, 13.121], [0.464, -0.023, 11.28], [0.508, 5.316, 11.94], [6.988, 9.793, 12.133], [9.496, 8.738, 6.622], [3.752, 9.564, 5.967], [1.523, 3.654, 6.923], [3.181, 0.793, 11.55], [0.497, 2.428, 9.584], [4.345, 4.102, 10.497], [0.493, 5.216, 5.227], [6.263, 5.836, 12.967], [6.892, 3.44, 7.087], [0.472, 10.185, 12.912], [9.544, 8.254, 8.184], [1.056, 6.641, 5.853], [9.626, 6.594, 10.158], [10.03, 9.32, 10.607], [0.105, 1.53, 10.915], [3.296, 7.754, 7.832], [2.926, 1.389, 6.706], [8.011, 1.134, 6.967], [8.306, 10.376, 12.903], [4.256, 3.516, 12.012], [10.473, 7.84, 5.67], [5.292, 7.533, 5.935], [9.605, 1.288, 6.939], [10.063, 10.273, 6.557], [5.488, 0.323, 9.588], [0.107, 3.94, 6.219], [7.954, 8.522, 6.08], [10.096, 2.412, 5.831], [5.992, 7.12, 12.096], [7.072, 2.105, 19.431], [-0.856, 9.178, 19.559], [0.492, 3.9, 21.47], [7.212, 0.399, 22.852], [7.803, 4.14, 15.952], [3.21, 7.405, 21.277], [1.965, 0.401, 22.862], [4.626, 2.151, 21.752], [4.379, 9.084, 19.63], [0.329, 9.268, 17.516], [0.289, 2.129, 17.345], [8.463, 3.903, 21.266], [9.28, 7.33, 13.893], [8.462, 0.402, 21.27], [3.261, 2.154, 23.228], [1.436, 0.141, 16.54], [3.211, 0.405, 21.274], [-0.621, 5.651, 21.752], [6.813, 2.432, 15.81], [3.901, 9.017, 14.869], [-0.827, 2.168, 19.612], [8.46, 7.402, 21.267], [0.491, 7.403, 21.472], [6.79, 5.91, 15.898], [8.509, 2.154, 23.226], [6.069, 9.152, 23.276], [6.068, 5.647, 23.281], [8.23, 7.416, 15.714], [4.626, 9.151, 21.754], [-0.214, 1.871, 15.363], [4.26, 2.045, 19.643], [0.818, 2.151, 23.288], [8.192, 7.611, 19.241], [8.25, 0.455, 19.175], [1.657, 6.032, 19.114], [0.82, 9.152, 23.287], [-0.95, 0.447, 17.594], [1.964, 7.401, 22.864], [5.741, 0.401, 21.46], [3.211, 3.909, 21.276], [0.491, 0.401, 21.474], [4.391, 0.2, 17.579], [-0.622, 2.151, 21.756], [1.802, 1.787, 18.672], [5.26, 5.633, 17.403], [4.357, 5.798, 19.496], [8.51, 9.147, 23.226], [7.215, 7.398, 22.853], [8.27, 3.668, 19.201], [6.068, 2.149, 23.275], [5.771, 9.147, 17.752], [3.089, 7.444, 19.191], [-0.623, 9.15, 21.755], [0.195, 5.847, 17.704], [5.741, 3.901, 21.462], [4.252, 3.898, 17.589], [6.804, 4.339, 17.961], [9.018, 3.218, 17.37], [5.738, 7.399, 21.468], [1.964, 3.901, 22.863], [8.51, 5.648, 23.223], [7.214, 3.898, 22.851], [9.307, 5.652, 19.342], [7.0, 0.355, 17.5], [3.261, 5.652, 23.238], [1.013, 4.055, 17.52], [0.818, 5.652, 23.283], [3.138, 0.367, 19.122], [6.548, 7.122, 18.278], [6.798, 8.753, 16.026], [3.263, 9.154, 23.233], [4.624, 5.649, 21.76], [2.669, 2.926, 15.025], [7.153, 4.27, 12.588], [9.234, 7.712, 17.505], [1.691, 1.044, 14.609], [2.904, 7.26, 15.513], [5.591, 2.166, 17.734], [8.511, 4.55, 11.405], [2.751, 3.868, 19.066], [4.12, 7.493, 17.383], [9.428, 5.582, 16.045], [7.062, 9.285, 19.39], [-0.301, 5.278, 13.836], [9.451, 9.337, 15.421], [8.307, 4.06, 14.032], [5.799, 10.208, 13.179], [1.852, 9.169, 18.879], [4.059, 5.397, 15.581], [1.173, 7.462, 16.827], [8.202, 0.676, 15.654], [9.546, 9.133, 13.568]]}, "run_times": ["melt and quench of 2 cells with the learned potential PET-MAD, 64 runs (164 atoms): 2,831 to 5,038 s each on 4 vCPUs (AMD EPYC, Intel Xeon).", "r²SCAN relaxation, 128 runs (164 atoms): 103 to 878 s each on 16 vCPUs (AMD EPYC, Intel Xeon).", "HSE06 single point, 4 runs (164 atoms): 434 to 702 s each on 16 vCPUs (AMD EPYC, Intel Xeon)."]}